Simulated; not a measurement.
{"formula": "CaAg2F4", "space_group": "Cmmm", "property": "relaxed structure and formation energy", "method": {"name": "r²SCAN", "program": "dft", "known_error": "On oxides and halides in our tests, it missed measured formation enthalpies by 0.07 eV per atom and volumes by 1% on average. Its competing phases and elements may have used any of our builds. Put on one zero, their energies agreed within 0.13 meV per atom in nine of ten, but about one magnetic run in fifty ended in another state."}, "notes": ["A learned potential took the relaxation's first steps, and DFT finished it. No distortion of lower symmetry was looked for, except any that an order of spins or orbitals brings, so the crystal may be unstable against one.", "The hull is built from a list of measured and predicted phases of these elements, in the same method. Most of those were relaxed by a learned potential and then loosely by DFT, which in a few left the potential's cell as it was.", "In our tests the cohesive energies of 22 transition metals missed by 0.4 eV per atom on average, and a compound carries its elements' errors in proportion.", "A label such as F1 counts that element's sites, in the structure's order.", "The formation energy is relative to fcc Ag, fcc Ca and F₂ molecules.", "Our list of phases has no other structure of this formula, so none was compared.", "r²SCAN puts Cu's and Ag's filled d levels too high, so such a compound's gap is typically 1 to 2 eV too narrow, and can close."], "values": {"formation_energy_eV_per_atom": -2.354, "energy_above_hull_meV_per_atom": 128, "cohesive_energy_eV_per_atom": 3.97, "band_gap_eV": 1.44, "gap_is_direct": true, "least_direct_gap_eV": 1.44, "density_g_per_cm3": 4.6, "volume_Å3_per_atom": 17.1, "magnetic_order": "none", "dimensions_of_bonding": 3, "is_polar": false, "nearest_neighbours_Å": {"Ca–F": 2.24, "Ag–F": 2.46}, "neighbours": {"Ag": "6 F (4 at 2.46 and 2 at 2.52 Å) [AgF₆ octahedron, angles 79 to 101°]", "Ca": "6 F (2 at 2.24 and 4 at 2.26 Å) [CaF₆ octahedron, angles 75 to 105°]", "F1": "2 Ca at 2.26 Å (105° apart) and 2 Ag at 2.52 Å", "F2": "1 Ca at 2.24 Å and 4 Ag at 2.46 Å"}, "shortest_distances_of_other_pairs_Å": {"Ag–Ag": 3.33, "Ag–Ca": 3.5, "Ca–Ca": 3.59}, "lowest_mixture_of_other_formulas": [{"formula": "AgF", "space_group": "P6_3/mmc", "share_of_atoms": 0.571, "formation_energy_eV_per_atom": -1.159, "structure_is_from": "our own calculations"}, {"formula": "CaF2", "space_group": "Fm-3m", "share_of_atoms": 0.429, "formation_energy_eV_per_atom": -4.245, "structure_is_from": "the Materials Project"}], "energy_above_that_mixture_meV_per_atom": 128}, "structure": {"cell": {"a": 6.664, "b": 10.002, "c": 3.592}, "sites": [["Ag", "4e", 0.25, 0.25, 0], ["Ca", "2c", 0.5, 0, 0.5], ["F", "4g", 0.293, 0, 0], ["F", "4j", 0, 0.2762, 0.5]], "relaxed_in": "r²SCAN", "before_relaxation": {"source": "a calculated one from the Alexandria database", "space_group": "Cmmm", "cell": {"a": 6.966, "b": 10.179, "c": 3.6}, "sites": [["Ag", "4e", 0.25, 0.25, 0], ["Ca", "2c", 0.5, 0, 0.5], ["F", "4g", 0.298, 0, 0], ["F", "4j", 0, 0.2772, 0.5]]}}, "notes_on_the_results": {"notes": ["Through its 6 F, Ag shares edges with 4 Ag and 4 Ca, and corners with 6 Ag (Ag–F–Ag 167 to 168°). Through its 6 F, Ca shares edges with 8 Ag and 2 Ca.", "The AgF in the mixture lies 20 meV per atom below a measured form, which is in space group Fm-3m (COD 9008598).", "No moments survive from a start with parallel spins.", "The band gap is direct, at Γ. The valence bands are as high at the zone-boundary point k = (0, 1, 0), to within 0.01 eV. Here k is in the reciprocal axes of the conventional cell."]}, "run_times": {"relaxation_and_ground_state": ["The learned potential PET-MAD, first guess at the structure, which DFT may not use (7 atoms): 11 s on 4 vCPUs (Intel Xeon).", "r²SCAN single point, 2 runs (7 atoms): 6 s (324 k-points) and 8 s (80 k-points, spin-polarised) on 4 vCPUs (AMD EPYC).", "r²SCAN relaxation (7 atoms, 80 k-points, 6 steps): 11 s on 4 vCPUs (AMD EPYC).", "r²SCAN single point with band energies, 2 runs (7 atoms, 80 k-points): 3 s (bands at 8 k-points) and 10 s (bands at 102 k-points) on 4 vCPUs (AMD EPYC).", "Together these used 3.3 vCPU-minutes."]}}